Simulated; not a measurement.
{"formula": "Na2BeGeCl6", "space_group": "R3", "property": "electric field gradients and quadrupole couplings", "method": {"name": "r²SCAN+rVV10", "program": "dft", "known_error": "In our tests on 74 crystals, 83 quadrupole couplings of various elements lay typically 10% from the measured ones, and within 25% four times in five, though small ones can be far off."}, "notes": ["The gradients are for atoms at rest. Vzz is the tensor's principal value of largest size. A coupling is the size of eQVzz/h, for the isotope's tabulated quadrupole moment Q (Stone, IAEA, INDC(NDS)-0833, 2021). A site's number counts its element's sites in the structure's order.", "The remaining notes are on the crystal's structure and ground state.", "The gap of a halide in r²SCAN+rVV10 is typically 25 to 35% too narrow, by our tests."], "values": {"sites": {"Na1": {"Vzz_1e21_V_per_m2": 0.063, "asymmetry": 0.0, "isotope": "23Na", "quadrupole_coupling_size_MHz": 0.159, "highest_NQR_line_MHz": 0.079}, "Na2": {"Vzz_1e21_V_per_m2": -0.25, "asymmetry": 0.0, "isotope": "23Na", "quadrupole_coupling_size_MHz": 0.624, "highest_NQR_line_MHz": 0.312}, "Be": {"Vzz_1e21_V_per_m2": 0.97, "asymmetry": 0.0, "isotope": "9Be", "quadrupole_coupling_size_MHz": 1.24, "highest_NQR_line_MHz": 0.621}, "Ge": {"Vzz_1e21_V_per_m2": -7.18, "asymmetry": 0.0, "isotope": "73Ge", "quadrupole_coupling_size_MHz": 34.0, "highest_NQR_line_MHz": 5.67}, "Cl1": {"Vzz_1e21_V_per_m2": 8.99, "asymmetry": 0.49, "Vzz_axis": "at right angles to c (towards a neighbouring Be)", "isotope": "35Cl", "quadrupole_coupling_size_MHz": 17.8, "highest_NQR_line_MHz": 9.23}, "Cl2": {"Vzz_1e21_V_per_m2": 12.7, "asymmetry": 0.31, "Vzz_axis": "towards a neighbouring Ge", "isotope": "35Cl", "quadrupole_coupling_size_MHz": 25.1, "highest_NQR_line_MHz": 12.8}}}, "structure": {"cell": {"a": 6.512, "c": 19.868}, "sites": [["Na", "3a", 0, 0, 0], ["Na", "3a", 0, 0, 0.4977], ["Be", "3a", 0, 0, 0.2526], ["Ge", "3a", 0, 0, 0.8054], ["Cl", "9b", 0.0203, 0.3058, 0.2529], ["Cl", "9b", 0.0249, 0.6776, 0.4128]], "relaxed_in": "r²SCAN+rVV10", "starting_structure": "a calculated one from the Alexandria database"}, "ground_state": {"method": "r²SCAN+rVV10", "program": "dft", "energy_above_hull_meV_per_atom": 44, "magnetic_order": "none"}, "notes_on_the_results": {"notes": ["By Löwdin's projections, Cl1's p orbital along the axis of Vzz holds 1.71 electrons, and the two across it 1.88 each on average; Cl2's p orbital along the axis of Vzz holds 1.65 electrons, and the two across it 1.92 each on average. These counts move charge from anions to cations, so they compare only between sites with like neighbours, and to about 0.03 electron. In our tests such counts followed large changes of a gradient, but not always those of about 10%."]}, "run_times": {"this_property": ["r²SCAN+rVV10 single point with electric field gradients (10 atoms, 196 k-points): 61 s on 4 vCPUs (Intel Xeon).", "r²SCAN+rVV10 single point (10 atoms, 196 k-points): 49 s on 4 vCPUs (Intel Xeon).", "Together these used 7.3 vCPU-minutes."]}}